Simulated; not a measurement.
{"formula": "CaLa2Te4", "space_group": "P2/m", "property": "refractive index and optical absorption", "method": {"name": "r²SCAN+rVV10 by independent particles, moved to HSE06's gap, without excitons, local fields, phonons or spin–orbit coupling", "program": "dft", "known_error": "In our tests on 54 crystals with direct gaps over 1.2 eV, it missed the refractive index measured below the gap by 3% on average, while Abbe numbers were about a quarter too high, and absorption near the edge was often only half the measured."}, "notes": ["If p, d or f levels of Te form a band edge, spin–orbit coupling mixes them, which can brighten a weak or forbidden transition, though not one that parity forbids, and can shrink the spread between polarisations. r²SCAN+rVV10 misplaces the f levels of La, so the transitions from or to them are unreliable.", "The onsets share the error of HSE06's gap. In our tests on 150 semiconductors to which it gave 1 to 4 eV, HSE06 missed the measured gap by 0.3 eV on average, and was up to about 1 eV too narrow in ionic ones.", "The remaining notes are on the crystal's structure and ground state.", "Without spin–orbit coupling, a narrow gap in r²SCAN+rVV10 of a compound of Sb, Te, Hg or Tl can be too wide as well as too narrow.", "With spin–orbit coupling a gap in r²SCAN+rVV10 is usually too narrow, so it needn't be nearer the real one than the gap without."], "caution": "Some of these results are doubtful; see the notes after them.", "structure": {"cell": {"a": 7.694, "b": 4.597, "c": 7.882, "beta": 108.81}, "sites": [["Ca", "1a", 0, 0, 0], ["La", "1e", 0.5, 0.5, 0], ["La", "1g", 0.5, 0, 0.5], ["Te", "2m", 0.2511, 0, 0.753], ["Te", "2n", 0.2413, 0.5, 0.2538]], "relaxed_in": "r²SCAN+rVV10", "starting_structure": "a guess, made by putting other elements into another crystal's structure, and relaxing or resizing it with learned potentials"}, "values": {"refractive_index_at_long_wavelengths": 2.7, "electronic_permittivity": 7.28, "refractive_index_at_589_nm": 3.35, "refractive_index_at_589_nm_by_polarisation": {"at 53° from c": 3.15, "along b": 3.23, "at 34° from a": 3.64}, "birefringence_at_long_wavelengths": 0.125, "birefringence_at_589_nm": 0.491, "abbe_number": null, "onset_of_direct_absorption_at_1_per_μm_eV": 2.11, "onset_above_band_gap_eV": 0.76, "onset_of_direct_absorption_at_10_per_μm_eV": 2.39, "direct_absorption_at_589_nm_per_μm": 0.85, "efficiency_of_an_ideal_solar_cell_0.5_μm_thick_by_direct_absorption_percent": 13.6}, "ground_state": {"method": "r²SCAN+rVV10", "program": "dft", "energy_above_hull_meV_per_atom": 90, "magnetic_order": "none"}, "notes_on_the_results": {"notes": ["Every transition is moved up by 0.24 eV, which makes the least direct gap 1.34 eV, as in HSE06. That is also its band gap.", "The transition across r²SCAN+rVV10's least direct gap, at Γ, is forbidden or nearly so: its Kane energy 2|p|²/m is under 0.01 eV. The first transition at that point whose mean Kane energy is 1 eV or more lies 1.06 eV higher.", "Direct absorption that is under 1 per μm, but can still matter in a thick piece, begins at the least direct gap of 1.34 eV.", "Some polarisation reaches 1 per μm at 2.10 eV, and at 2.26 eV all of them do, a spread of 0.16 eV. The first polarisation lies at 18° from a and the last at 42° from c, 85° apart.", "Up to 8 eV, the mean ε₂, smoothed by 0.1 eV, has peaks of 8.5 at 2.9 eV and 9.6 at 5.7 eV.", "Light of 589 nm lies above the direct gap, so the index there is the real part of a complex one, which we haven't tested and which can change fast with the wavelength. The mean index rises by 0.5321 from 656 to 486 nm, for an Abbe number of 4.4, which doesn't count, since the crystal absorbs at or near those wavelengths.", "Sunlight (AM1.5G) offers 34.9 mA/cm² above the band gap of 1.34 eV, of which a film 500 nm thick on a mirror, with no reflection at its front, absorbs 14.4. With only the radiative loss of a perfect absorber with that gap, a film's efficiency would be 13.6%.", "Spin–orbit coupling, which is left out, narrows the least direct gap by 0.25 eV, and may move the onsets by as much. The absorption at 589 nm could then be much stronger.", "The remaining notes are on the crystal's structure and ground state.", "Another structure of this formula, one from the Materials Project in space group I-42d, lies 71 meV per atom below the crystal."]}, "run_times": {"this_property": ["HSE06 single point with band energies (7 atoms, 54 k-points, bands at 6 k-points): 16 s on 16 vCPUs (AMD EPYC).", "r²SCAN+rVV10 single point with independent-particle optics (7 atoms, 60 k-points, 30-point k-mesh for the optics, 122 bands, k·p interpolation between the k-points): 67 s on 4 vCPUs (AMD EPYC).", "r²SCAN+rVV10 single point with independent-particle optics (7 atoms, 60 k-points, 1 k-point for the optics, 42 empty bands): 24 s on 4 vCPUs (AMD EPYC).", "Together these used 10 vCPU-minutes."]}}